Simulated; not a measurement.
{"formula": "Cr3GeN", "space_group": "P-42_1m", "property": "altermagnetism and spin splitting", "method": {"name": "r²SCAN", "program": "dft", "known_error": "Its classing of a given order agreed with a second analysis for all 137 antiferromagnets in our tests, so it is as sure as the calculated order and structure."}, "notes": ["The remaining notes are on the crystal's structure and ground state.", "A real form can lie above another if it is made at high pressure or temperature. DFT can also misrank two forms, as r²SCAN puts rutile above anatase, and hcp Co above bcc.", "r²SCAN can give a metal moments that are too large, or that the real one lacks, and can choose the wrong order.", "r²SCAN's large moments on Cr made several metals' volumes over 5% too large in our tests.", "r²SCAN puts the magnetic metals Cr, Fe and Co too low in energy beside many of their compounds, so this crystal's energy above the hull may be too high."], "caution": "The crystal's structure or ground state is in some doubt; see the notes after the results.", "structure": {"cell": {"a": 5.583, "c": 4.032}, "sites": [["Cr", "2a", 0, 0, 0], ["Cr", "4e", 0.2135, 0.7135, 0.4344], ["Ge", "2c", 0, 0.5, 0.9505], ["N", "2b", 0, 0, 0.5]], "relaxed_in": "r²SCAN", "starting_structure": "a measured one from the Crystallography Open Database"}, "values": {"is_altermagnet": false, "largest_spin_moment_within_a_sphere_μB": 2.51, "best_other_order_less_best_altermagnet_meV_per_magnetic_atom": -117}, "ground_state": {"method": "r²SCAN", "program": "dft", "energy_above_hull_meV_per_atom": 33, "magnetic_order": "antiferromagnetic"}, "notes_on_the_results": {"notes": ["In the calculated order, spins are opposed in all of the Cr1–Cr2 pairs at 2.65 Å and in all of the Cr2–Cr2 pairs at 2.87 Å. An element's sites are numbered as they come in the structure. The real crystal's pattern can be another.", "It isn't an altermagnet, since a translation takes one spin's atoms to the other's, which makes the two spins' bands the same at every k-point. Of the orders that were searched, the best altermagnet lies 117 meV per Cr higher. That compares the best order of each sort on the structure and k-points of the search's rougher runs, and so leaves out what each gains by relaxing.", "The remaining notes are on the crystal's structure and ground state.", "Its volume ends 8% larger than in the measured structure from which it began, which is beyond the usual error.", "Another structure of this formula, one built by analogy with a form of V₃GeN, in space group Cmcm, lies 17 meV per atom below the crystal."]}}